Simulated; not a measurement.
{"formula": "La2CoIr", "space_group": "Amm2", "property": "magnetic ordering temperature, exchange couplings and magnons", "method": {"name": "r²SCAN linear response, with a classical Monte Carlo", "program": "The DFT code and UppASD 6.0.2"}, "notes": ["The spins are turned slightly, with all the electrons free to relax, and the energy is mapped on E = −Σ J e·e over pairs of unit vectors, so a positive J favours parallel spins.", "The Curie–Weiss temperature is much rougher than an ordering temperature, and can have the wrong sign where couplings compete.", "A coupling's neighbours are the number of such pairs that an atom of its first site has, on average.", "The values leave out spin–orbit coupling.", "The remaining notes are on the crystal's structure and ground state.", "r²SCAN puts the magnetic metals Cr, Fe and Co too low in energy beside many of their compounds, so one that has been made can seem unstable, most of all where that element is among its competing phases.", "r²SCAN can give a metal moments that are too large, or that the real one lacks, and can choose the wrong order."], "caution": "Some of these results are doubtful; see the notes after them.", "values": {"neel_temperature_K": 269, "mean_field_temperature_K": 398, "curie_weiss_temperature_K": 114, "model_keeps_the_order": true, "magnon_bandwidth_meV": 362, "fastest_magnon_speed_km_per_s": 84, "mean_spins_with_what_they_induce_μB": {"Co": 0.88}, "chief_couplings": [{"pair": "Co–Co", "distance_Å": 4.09, "neighbours": 2, "spins": "parallel", "J_meV": 28.5}, {"pair": "Co–Co", "distance_Å": 4.09, "neighbours": 2, "spins": "opposed", "J_meV": 5.7}, {"pair": "Co–Co", "distance_Å": 5.78, "neighbours": 4, "spins": "opposed", "J_meV": -3.9}, {"pair": "Co–Co", "distance_Å": 6.16, "neighbours": 4, "spins": "opposed", "J_meV": -7.0}, {"pair": "Co–Co", "distance_Å": 7.39, "neighbours": 8, "spins": "parallel", "J_meV": 0.44}, {"pair": "Co–Co", "distance_Å": 8.17, "neighbours": 2, "spins": "parallel", "J_meV": 3.0}, {"pair": "Co–Co", "distance_Å": 8.17, "neighbours": 2, "spins": "parallel", "J_meV": 0.4}, {"pair": "Co–Co", "distance_Å": 9.14, "neighbours": 4, "spins": "parallel", "J_meV": 0.7}, {"pair": "Co–Co", "distance_Å": 9.14, "neighbours": 4, "spins": "opposed", "J_meV": 0.2}]}, "structure": {"cell": {"a": 4.091, "b": 4.083, "c": 11.625}, "sites": [["La", "2a", 0, 0, 0], ["La", "2b", 0.5, 0, 0.276], ["Co", "2a", 0, 0, 0.7026], ["Ir", "2b", 0.5, 0, 0.5649]], "relaxed_in": "r²SCAN", "starting_structure": "a calculated one from the Alexandria database"}, "ground_state": {"method": "r²SCAN", "program": "dft", "energy_above_hull_meV_per_atom": 163, "magnetic_order": "antiferromagnetic"}, "notes_on_the_results": {"notes": ["In this calculation it is a metal.", "All of one atom's couplings add up to: Co +103 meV. In such a sum each counts as positive where it favours this order. The model fades them out between 12 and 24 Å, and each sum is of the faded ones, though the chief couplings are given whole. In the model, parallel spins lie 37 meV per spin above this order, with the structure held.", "In the model this order is stable against every small turn, so no spiral, canting or other order lies lower.", "Moments this small change their size as they turn, which the model leaves out, so the temperatures may be wrong by a factor of two or more.", "The magnons are from linear spin-wave theory without anisotropy. The long waves' speed in the slowest direction couldn't be settled. The higher magnons would be broadened by the electrons' spin flips. The model holds these small moments at a fixed size, so its magnons may be far off.", "The response is on a k-mesh of 648 points, with a smearing of 0.1 eV.", "A metal's distant couplings converge slowly. In our test on 142 metals of up to 16 atoms, by the force theorem, a k-mesh 1.5 times as fine, with the couplings faded out by 36 Å, changed the mean-field temperature by a median 1%. It changed those stiffnesses and magnon speeds that we would give as values by a median 3%, and one in ten by over 14%, and it reversed the order's stability against small turns in 9 of the metals."]}, "run_times": {"this_property": ["r²SCAN single point (8 atoms, 80 k-points, spin-polarised, light settings): 23 s on 4 vCPUs (Intel Xeon).", "r²SCAN single point with exchange couplings (8 atoms, 648 k-points, spin-polarised): 7.2 min on 16 vCPUs (Intel Xeon).", "UppASD, classical Heisenberg Monte Carlo temperature scan with the model's ground state and spin waves (2 spins and 624 couplings per cell, supercells of some thousands of spins): 4.8 min on 2 vCPUs (AMD EPYC).", "Together these used 2.1 vCPU-hours."]}}